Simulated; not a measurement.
{"formula": "V2GaC", "space_group": "P6_3/mmc", "property": "pair of antisites", "of": {"defect": "Ga and V on each other's sites", "charge": 0}, "method": {"name": "r²SCAN supercell, relaxed in a fixed cell", "program": "dft", "known_error": "It wasn't checked against measurement; in seven tests a larger cell changed it by up to 0.34 eV, and may change it by more where the two atoms aren't neighbours or leave their sites."}, "notes": ["Two nearby atoms of unlike elements, from among Ga and V, were exchanged in a supercell of 96 atoms that repeats every 10.1 Å, and all atoms were relaxed in the fixed cell."], "structure": {"cell": {"a": 2.917, "c": 12.777}, "sites": [["V", "4f", "1/3", "2/3", 0.586], ["Ga", "2c", "1/3", "2/3", 0.25], ["C", "2a", 0, 0, 0]], "relaxed_in": "r²SCAN", "starting_structure": "a calculated one from the Materials Project"}, "values": {"energy_to_exchange_two_nearby_atoms_eV": 3.41}, "ground_state": {"method": "r²SCAN", "program": "dft", "energy_above_hull_meV_per_atom": 0, "magnetic_order": "none"}, "notes_on_the_results": {"notes": ["The pair is Ga–V (2.69 Å), whose exchange takes 3.41 eV.", "The mean distance to the atoms that were nearest to each site goes from 2.80 to 2.76 Å with V on Ga's site and from 2.01 to 2.16 Å with Ga on V's site.", "A learned potential (PET-OMat) gave DFT its first guess, and found no other low minimum by pushing the atoms around this pair, leaving aside any in which it goes back."]}, "run_times": {"this_property": ["The learned potential PET-OMat, relaxations of a supercell with an antisite pair (96 atoms, 1 defect position): 26 s on 16 vCPUs (Intel Xeon).", "r²SCAN relaxation in a fixed cell, 2 runs (96 atoms, 3×3×3 k-mesh): 14 min (5 steps) and 25 min (4 steps) on 16 vCPUs.", "r²SCAN single point, 2 runs (96 atoms, 3×3×3 k-mesh, spin-polarised): 19 to 23 min each on 16 vCPUs (AMD EPYC).", "r²SCAN single point, 2 runs (8 atoms): 2 s (324 k-points) and 14 s (2,160 k-points) on 4 vCPUs.", "r²SCAN single point (96 atoms, 180 k-points): 30 min on 32 vCPUs (Intel Xeon).", "Together these used 37 vCPU-hours.", "Its runs, timed or not, include those on the perfect crystal."]}}